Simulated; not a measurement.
{"formula": "Zr2IrGe2", "space_group": "C2/m", "property": "optical response and colour of a metal", "method": {"name": "r²SCAN", "program": "dft", "known_error": "In our tests on 21 metals, its reflectance near 633 nm missed the measured one by 4 percentage points in the median, but by 19 to 28 in copper, TiN and AuAl₂, and in an earlier test by 38 in VN."}, "notes": ["The spectrum is that of independent particles, without local fields or spin–orbit coupling. The free electrons' damping isn't calculated, but taken as 0.1 eV. The transitions between bands are smeared by 0.1 eV, and their lifetimes, which would smooth peaks and dips, are left out.", "A reflectance is a flat surface's at normal incidence, and the colour is that of its mirror reflection in daylight. They and ε are means over polarisations. The film is free-standing and has that mean ε, and the sunlight is AM1.5G. The sphere is far smaller than the wavelength, and a value for a range is a mean over photon energy.", "The lowest plasmon is taken as the first energy at which ε₁ rises through zero with an ε₂ under 2, or under 5 if that zero is sharp. The strongest peak of energy loss can lie far higher. Over 8 eV ε₁ often grazes zero, so the plasmon can be many eV wide, and another zero could have counted. Its energy hasn't been tested against measurement."], "values": {"unscreened_plasma_energy_of_free_electrons_eV": 3.16, "least_unscreened_plasma_energy_over_polarisations_eV": 2.38, "polarisation_of_plasmon_and_onset": "in the direction in which the crystal conducts best", "lowest_plasmon_eV": 18.49, "interband_onset_eV": null, "reflectance_percent": {"450 nm": 49, "550 nm": 51, "633 nm": 51, "650 nm": 51}, "permittivity_at_633_nm": {"ε1": 7.8, "ε2": 22}, "interband_ε2": {"0.5 eV": 38, "0.75 eV": 31, "1 eV": 28, "1.25 eV": 24, "1.5 eV": 23, "2 eV": 22, "3 eV": 17, "5 eV": 12}, "colour_CIELAB": {"L*": 76, "a*": -1, "b*": 2, "C*": 2}, "sunlight_absorbed_by_an_opaque_piece_percent": 47, "daylight_through_a_10_nm_film_percent": 21, "width_of_hyperbolic_range_eV": 0.0, "absorption_of_a_small_sphere_in_water_um2_per_um3": {"400 to 700 nm": 12, "700 to 1350 nm": 4.7}, "mean_interband_ε2_from_800_to_2500_nm": 28}, "structure": {"cell": {"a": 10.051, "b": 4.06, "c": 9.893, "beta": 116.61}, "sites": [["Zr", "4i", 0.0052, 0, 0.1764], ["Zr", "4i", 0.1843, 0, 0.6132], ["Ir", "4i", 0.2831, 0, 0.1718], ["Ge", "4i", 0.3555, 0, 0.952], ["Ge", "4i", 0.4611, 0, 0.614]], "relaxed_in": "r²SCAN", "starting_structure": "a calculated one from the Alexandria database"}, "ground_state": {"method": "r²SCAN", "program": "dft", "energy_above_hull_meV_per_atom": 45, "magnetic_order": "none"}, "notes_on_the_results": {"notes": ["The free electrons' plasma energy is 3.16 eV (3.6 at 15° from a, 3.4 along b and 2.4 at 41° from c). The plasmon is given for light polarised in the direction in which the crystal conducts best. That polarisation's ε₁ first rises through zero at 0.70 eV, but with an ε₂ of 33 that is too damped to count as a plasmon. The lowest zero that is sharp, or has little loss, is the plasmon at 18.49 eV.", "For light polarised in the direction in which the crystal conducts best, the ε₂ of the transitions between bands is already over 1 at 0.3 eV, the lowest energy that is looked at, so no onset is given. A clear window, in which it stays under 1 just above the plasmon, is looked for only where the plasmon lies under 5 eV.", "At 633 nm, depending on the polarisation, the reflectance runs from 48 to 53%, a contrast of 4 points by the unrounded values.", "The absorption of a small sphere of it in water has no strong, clear peak between 0.5 and 5 eV, but rises to 41 μm² per μm³ by 5 eV. The sphere's plasmon needs ε₁ near −3.5 and a small ε₂.", "From 4.29 eV to 5.57 eV, ε₁ is negative for one polarisation and positive for another, and that is the widest of several such stretches. But to count as hyperbolic it has to be larger in size than ε₂ in both, and no such range is 0.05 eV wide. Within that stretch it comes nearest at 5.08 eV, where ε is −1.6 + 12i at 42° from c and 1.0 + 11i at 16° from a."]}, "run_times": {"this_property": ["r²SCAN single point with independent-particle optics (10 atoms, 450 k-points, 154 bands, k·p interpolation between the k-points): 60 s on 16 vCPUs (AMD EPYC)."]}}